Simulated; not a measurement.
{"formula": "Ni4Cu", "space_group": "I4/m", "property": "plasma frequency and Fermi velocity", "method": {"name": "r²SCAN", "program": "The DFT code and BoltzTraP2 26.3.1", "known_error": "In our tests on 28 metals, its plasma frequencies missed the measured ones by 13% in the median and were mostly too high, most of all in the magnets Fe and FeSn, at 1.7 and 2.6 times the measured."}, "notes": ["BoltzTraP2 interpolated the bands from 1352 irreducible k-points. The sums over the Fermi surface are at 300 K, without spin–orbit coupling. The plasma frequency is Drude's, unscreened. All electrons are taken to have one mean free path λ, which isn't calculated. Correlations that make electrons heavier are left out.", "These are the figures of the magnetic order that is given, and can change much with that order.", "The remaining notes are on the crystal's structure and ground state.", "r²SCAN can give a metal moments that are too large, or that the real one lacks, and can choose the wrong order."], "values": {"plasma_frequency_eV": 5.76, "rms_fermi_velocity_1e5_m_per_s": 3.89, "resistivity_times_mean_free_path_1e-16_ohm_m2": 8.94, "lowest_plasma_frequency_eV": 5.66, "highest_plasma_frequency_eV": 5.81, "resistivity_times_mean_free_path_along_best_axis_1e-16_ohm_m2": 8.61, "resistivity_times_mean_free_path_along_worst_axis_1e-16_ohm_m2": 9.11, "spin_polarisation_of_current_percent": 75}, "structure": {"cell": {"a": 5.523, "c": 3.501}, "sites": [["Ni", "8h", 0.1978, 0.4005, 0], ["Cu", "2a", 0, 0, 0]], "relaxed_in": "r²SCAN", "starting_structure": "a calculated one from the Alexandria database"}, "ground_state": {"method": "r²SCAN", "program": "dft", "energy_above_hull_meV_per_atom": 35, "magnetic_order": "ferromagnetic"}, "notes_on_the_results": {"notes": ["The plasma frequency is 5.81 eV in the ab plane and 5.66 along c, with a root mean square of 5.76.", "The resistivity times λ is 9.11 × 10⁻¹⁶ Ω m² in the ab plane and 8.61 along c, with a harmonic mean of 8.94.", "The mean plasma frequency is 5.39 eV for the majority spin and 2.02 eV for the minority spin, which add in squares. In these sums the two spins have 0.15 and 0.74 states per eV and atom, with root-mean-square velocities of 8.90 and 1.49 × 10⁵ m/s. With one relaxation time, the current's spin polarisation is 75%, in favour of the majority spin."]}, "run_times": {"this_property": ["r²SCAN single point with band energies, 6 runs (5 atoms, 2,048 k-points, spin-polarised): from 13 s (bands at 181 k-points) to 18 s (bands at 320 k-points) on 16 vCPUs (AMD EPYC), summing to 95 s.", "BoltzTraP2, band interpolation and Boltzmann transport, 3 runs (5 atoms, 14 bands): from 30 s (181 irreducible k-points) to 45 s (1,352 irreducible k-points) on 4 vCPUs (Intel Xeon), summing to 1.8 min.", "Together these used 32 vCPU-minutes."]}}